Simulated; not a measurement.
{"formula": "Eu2P3N7", "space_group": "P-42_1m", "property": "orbital make-up of the electronic states", "method": {"name": "r²SCAN, with Löwdin's projections of the states", "program": "our DFT code", "known_error": "In our tests on 61 crystals, our DFT code and VASP agreed within 0.05 eV on a centre and 1 point on a share nine times in ten, but another choice of orbitals often changes a share by 10 to 60% of itself, and typically moves a centre by 0.1 eV, or by 0.3 for an early metal's d and 0.7 for a metal's p."}, "notes": ["Our DFT code projects the states on free atoms' orbitals, made orthogonal by Löwdin's method, and our own script averages over energy, so counts and shares are approximate.", "A shell's centre is the mean energy of the middle 80% of its filled states, over all its element's atoms, and its marks are the means around their 10% and 90% points. Its count includes its share of the bonds, so a formally empty shell has one too.", "Energies are from the Fermi level, and states are counted down to −12 eV. A shell may have gaps between its marks, so its centre is a mean and needn't be a level. Weight in a distant band can pull a mark far out, and the centre too.", "Densities of states are of both spins, and are converged to about 5%, except beside narrow peaks and in dips. Those at the Fermi level are averaged over about 0.1 eV, so beside a steep edge they take in its tail.", "The rest of the states lies in shells that aren't named, such as most elements' outer s, or in no orbital, as between the atoms. Most metals' empty p shells aren't projected on, so their neighbours' counts and shares take in part of that weight.", "The d shell of Eu is wide enough to take in part of the neighbours' states, so its weight in the filled states and at the Fermi level can be too high.", "These states are calculated without spin–orbit coupling, which would split Eu 4f.", "The remaining notes are on the crystal's structure and ground state.", "r²SCAN can make the volume of a compound of divalent Eu 5% too small. It also binds trivalent Eu too weakly, by about 0.6 eV for each Eu atom beyond its usual error, in our test against measurement.", "r²SCAN can choose the wrong magnetic order in a metal."], "caution": "Some of these results are doubtful; see the notes after them.", "values": {"filled_shells": {"Eu 5d": {"electrons_per_atom": 1.3, "centre_eV": -3.18, "lower_mark_eV": -6.2, "upper_mark_eV": -1.1}, "Eu 4f": {"electrons_per_atom": 6.3, "centre_eV": -1.17, "lower_mark_eV": -1.9, "upper_mark_eV": -0.7}, "P 3p": {"electrons_per_atom": 1.4, "centre_eV": -6.64, "lower_mark_eV": -10.1, "upper_mark_eV": -3.6}, "N 2p": {"electrons_per_atom": 4.2, "centre_eV": -3.44, "lower_mark_eV": -7.8, "upper_mark_eV": -1.0}}, "states_at_the_fermi_level_per_eV_per_atom": 0.14, "mean_states_per_eV_per_atom_in_ranges_from_the_fermi_level": {"−1.5 to 0 eV": 0.92, "−0.3 to 0 eV": 0.14, "0 to 0.3 eV": 0.47, "0 to 1.5 eV": 0.11}, "shares_at_the_fermi_level_percent": {"Eu 4f": 71, "N 2p": 25, "Eu 5d": 2, "P 3p": 1, "the rest": 2}, "states_at_the_fermi_level_per_eV_per_atom_of_its_element": {"Eu 5d": 0.014, "Eu 4f": 0.62, "P 3p": 0.003, "N 2p": 0.06}}, "structure": {"cell": {"a": 7.412, "c": 5.162}, "sites": [["Eu", "4e", 0.1628, 0.6628, 0.4895], ["P", "2a", 0, 0, 0], ["P", "4e", 0.3586, 0.8586, 0.0311], ["N", "2c", 0, 0.5, 0.8362], ["N", "4e", 0.3573, 0.8573, 0.7253], ["N", "8f", 0.083, 0.1644, 0.8199]], "relaxed_in": "r²SCAN", "starting_structure": "a guess, made by putting other elements into another crystal's structure, and relaxing or resizing it with learned potentials"}, "ground_state": {"method": "r²SCAN", "program": "our DFT code", "energy_above_hull_meV_per_atom": 0, "magnetic_order": "ferromagnetic"}, "notes_on_the_results": {"notes": ["What a shell has below the lowest energy that is counted, as in the 2s bands of N, O and F, is left out, so its count can be short. That limit may run through a band here, so the marks and centres of P 3p may depend on it.", "Within 1.5 eV of the Fermi level the density of states, per eV and atom and averaged over about 0.1 eV, is highest (1.86) at −0.80 eV. It stays above half of that from −1.68 to −0.63 eV, which reaches beyond those 1.5 eV. Within 1.5 eV of the Fermi level it is lowest (0.000) at the upper end of that range.", "The remaining notes are on the crystal's structure and ground state.", "Its Eu has a moment of about 6 μB, which marks it as trivalent, or nearly so. The real trivalent ion has no moment in its ground state, since its orbital moment, which is left out here, cancels its spin. r²SCAN also puts its one empty majority-spin 4f level at or just above the Fermi level, which closes any real gap or makes it far too narrow.", "r²SCAN puts europium's filled 4f states too high, which often closes a gap, and then makes its magnetic order unreliable. In that functional the crystal's electrons nearly fill whole bands, so the real one may well be a semiconductor."]}, "run_times": {"this_property": ["Our DFT code, r²SCAN single point with density of states (24 atoms, 175 k-points, 1,053-point k-mesh for the density of states, spin-polarised): 2.9 min on 16 vCPUs (Intel Xeon)."]}}